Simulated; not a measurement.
{"formula": "U3HfSb5", "space_group": "P6_3/mcm", "property": "magnetic ground state among collinear orders", "method": {"name": "r²SCAN+rVV10", "program": "dft", "known_error": "On compounds of Ce, Yb and the actinides in our tests, it told rightly whether a magnet has a net moment or is an antiferromagnet in 29 of 41, and gave moments to 30 of 43 that have no magnetic order. Its competing phases and elements may have used any of our builds. Put on one zero, their energies agreed within 0.13 meV per atom in nine of ten, but about one magnetic run in fifty ended in another state."}, "notes": ["The moments are spins alone, and a site's is that within a sphere whose radius is about 0.4 of its atom's shortest bond.", "A label such as Sb1 counts that element's sites, in the structure's order.", "The values with spin–orbit coupling rest on a further run, with no atom moved and the spins started along c. All the others leave it out. A small change in an actinide's spin doesn't show that the coupling matters little.", "A partly filled 5f shell has several states in r²SCAN, and a calculation can end in one that is up to 0.1 eV per atom above the lowest, with another gap and another ranking of the magnetic orders. In our tests, r²SCAN's volumes for metals with moments on uranium ran from 4% too small to 7% too large.", "The moments on uranium are the spins alone, without the orbital moment, which opposes the spin and is usually as large or larger. The real moments on uranium, and their order, may be quite different, and in many such metals they vanish.", "DFT can miss strong correlation in the 5f bands of uranium, so the real states at the Fermi level may be quite different.", "r²SCAN+rVV10 can give a metal moments that are too large, or that the real one lacks, and can choose the wrong order."], "caution": "Some of these results are doubtful; see the notes after them.", "values": {"magnetic_order": "antiferromagnetic", "kind_of_order_is_decided_in_this_method": false, "net_moment_μB_per_formula_unit": 0.0, "site_moments_μB": {"U": [2.56, -2.56], "Hf": [0.03, -0.03], "Sb1": [0.11, -0.11, 0.03, -0.03], "Sb2": [0.08, -0.08, 0.04, -0.04]}, "with_spin_orbit": {"sizes_of_spin_moments_μB": {"U": 2.39}}, "without_it_on_the_same_k_points": {"sizes_of_spin_moments_μB": {"U": 2.56}}, "list_of_orders": [{"order": "parallel spins", "energy_meV_per_magnetic_atom": 0}, {"order": "the ground state's order (spins opposed in none of the U–U pairs at 3.75 Å, 1/3 at 4.75 Å and 2/3 at 6.25 Å)", "energy_meV_per_magnetic_atom": 0.6}, {"order": "spins opposed in none of the U–U pairs at 3.75 Å, 2/3 at 4.75 Å and 2/3 at 6.25 Å", "energy_meV_per_magnetic_atom": 9.3}, {"order": "spins opposed in none of the U–U pairs at 3.75 Å, 2/3 at 4.75 Å and 1/3 at 6.25 Å", "energy_meV_per_magnetic_atom": 12.7}, {"order": "spins opposed in all of the U–U pairs at 3.75 Å, 1/3 at 4.75 Å and 2/3 at 6.25 Å", "energy_meV_per_magnetic_atom": 67}]}, "structure": {"cell": {"a": 9.317, "c": 6.193}, "sites": [["U", "6g", 0.3871, 0, 0.25], ["Hf", "2b", 0, 0, 0], ["Sb", "4d", "1/3", "2/3", 0], ["Sb", "6g", 0.7331, 0, 0.25]], "relaxed_in": "r²SCAN+rVV10", "starting_structure": "a calculated one from the Materials Project"}, "ground_state": {"method": "r²SCAN+rVV10", "program": "dft", "energy_above_hull_meV_per_atom": 0}, "notes_on_the_results": {"notes": ["By their coarse meshes of k-points, the list's energies can be several meV off.", "The magnetic order is undecided, since the lowest states are too close to rank with confidence. One of them has a net moment of 8.0 μB per formula unit, and the values are for another. Spins are parallel out to 3.74 Å, and opposed in 1/3 of the U–U pairs at 4.75 Å and in 1/3 at 5.00 Å. The spins form (100) layers 1.8 to 3.1 Å apart, three up and three down.", "This is the lowest state found from 14 collinear starts. The list's distances and energies, per U, are from rougher runs with fewer k-points, on the structure relaxed from parallel spins. With the two compared states relaxed and with the full k-points, this state lies 0.7 meV per U below parallel spins. The list leaves out further states, from +26 up.", "In its magnetic order, a distortion shifts atoms by up to 0.01 Å, which is averaged out in the structure that is given."]}}